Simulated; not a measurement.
{"formula": "MnPdRhS4", "space_group": "Imma", "property": "relaxed structure and formation energy", "method": {"name": "r²SCAN", "program": "dft", "known_error": "On magnetic metals in our tests, it missed measured formation enthalpies by 0.08 eV per atom and volumes by 2% on average. Its competing phases and elements may have used any of our builds. Put on one zero, their energies agreed within 0.13 meV per atom in nine of ten, but about one magnetic run in fifty ended in another state."}, "notes": ["A learned potential took the relaxation's first steps, and DFT finished it. No distortion of lower symmetry was looked for, except any that an order of spins or orbitals brings, so the crystal may be unstable against one.", "The hull is built from a list of measured and predicted phases of these elements, in the same method. Most of those were relaxed by a learned potential and then loosely by DFT, which in a few left the potential's cell as it was.", "In our tests the cohesive energies of 22 transition metals missed by 0.4 eV per atom on average, and a compound carries its elements' errors in proportion.", "The states at the Fermi level are averaged over about 0.1 eV.", "A label such as S1 counts that element's sites, in the structure's order.", "Our list of phases has no other structure of this formula, so none was compared.", "Without a U, r²SCAN can turn an insulating sulfide or selenide with moments into a metal, as r²SCAN did GaV₄S₈ in our tests, though most such metals had no gap in HSE06 either.", "r²SCAN can give a metal moments that are too large, or that the real one lacks, and can choose the wrong order."], "structure": {"cell": {"a": 6.969, "b": 7.105, "c": 9.853}, "sites": [["Mn", "4c", 0.25, 0.25, 0.25], ["Pd", "4e", 0, 0.25, 0.6252], ["Rh", "4a", 0, 0, 0], ["S", "8h", 0, 0.0223, 0.2412], ["S", "8i", 0.2252, 0.25, 0.0101]], "relaxed_in": "r²SCAN", "before_relaxation": {"source": "a calculated one from the Alexandria database", "space_group": "Imma", "cell": {"a": 6.91, "b": 7.156, "c": 9.906}, "sites": [["Mn", "4c", 0.25, 0.25, 0.25], ["Pd", "4e", 0, 0.25, 0.6272], ["Rh", "4a", 0, 0, 0], ["S", "8h", 0, 0.0246, 0.2411], ["S", "8i", 0.227, 0.25, 0.0134]]}}, "values": {"formation_energy_eV_per_atom": -0.64, "energy_above_hull_meV_per_atom": 57, "cohesive_energy_eV_per_atom": 4.15, "band_gap_eV": 0.0, "states_at_fermi_level_per_eV_per_atom": 0.52, "unenhanced_sommerfeld_coefficient_mJ_per_K2_per_mol_of_atoms": 1.24, "density_g_per_cm3": 5.34, "volume_Å3_per_atom": 17.42, "magnetic_order": "ferrimagnetic", "kind_of_order_is_decided_in_this_method": true, "net_moment_μB_per_formula_unit": 2.59, "dimensions_of_bonding": 3, "is_polar": false, "nearest_neighbours_Å": {"Pd–S": 2.33, "Mn–S": 2.37, "Rh–S": 2.37}, "neighbours": {"Mn": "6 S (2 at 2.37 and 4 at 2.38 Å) [MnS₆ octahedron, angles 85 to 95°]", "Pd": "4 S (2 at 2.33 and 2 at 2.34 Å) [PdS₄ tetrahedron]", "Rh": "6 S (4 at 2.37 and 2 at 2.38 Å) [RhS₆ octahedron, angles 83 to 97°]", "S1": "1 Pd at 2.34 Å, 2 Mn at 2.38 Å and 1 Rh at 2.38 Å", "S2": "1 Pd at 2.33 Å, 1 Mn at 2.37 Å and 2 Rh at 2.37 Å"}, "shortest_distances_of_other_pairs_Å": {"Mn–Mn": 3.48, "Mn–Rh": 3.5, "Rh–Rh": 3.55}, "lowest_mixture_of_other_formulas": [{"formula": "RhS2", "space_group": "Pnma", "share_of_atoms": 0.429, "formation_energy_eV_per_atom": -0.568, "structure_is_by_analogy": true}, {"formula": "MnS", "space_group": "F-43m", "share_of_atoms": 0.286, "formation_energy_eV_per_atom": -1.12, "structure_is_from": "the Materials Project"}, {"formula": "PdS", "space_group": "P4_2/m", "share_of_atoms": 0.286, "formation_energy_eV_per_atom": -0.467, "structure_is_from": "the Materials Project"}], "energy_above_that_mixture_meV_per_atom": 57}, "notes_on_the_results": {"notes": ["Through its 6 S, Mn shares edges with 2 Mn and 4 Rh, and corners with 6 Pd. Through its 4 S, Pd shares corners with 6 Mn and 6 Rh. Through its 6 S, Rh shares edges with 4 Mn and 2 Rh, and corners with 6 Pd.", "The formation energy is relative to antiferromagnetic δ-Mn (lower in r²SCAN than its usual form), fcc Pd (ferromagnetic in r²SCAN, unlike the real metal; the moments lower that metal by about 10 meV per Pd atom), fcc Rh and orthorhombic S₈.", "The MnS in the mixture lies 45 meV per atom below its usual form, which is in space group Fm-3m (COD 9008675)."]}, "run_times": {"relaxation_and_ground_state": ["The learned potential PET-OMat, first guess at the structure, which DFT may not use (14 atoms): 9 s on 4 vCPUs (AMD EPYC).", "r²SCAN single point, 3 runs (14 atoms, spin-polarised): from 18 s (5×5×5 k-mesh, light settings) to 28 s (128 k-points, light settings) on 4 vCPUs (AMD EPYC), summing to 70 s.", "r²SCAN single point, 14 runs (spin-polarised): from 9 s (14 atoms, 5×5×5 k-mesh, light settings) to 99 s (56 atoms, 96 k-points) on 16 vCPUs (AMD EPYC), summing to 6.7 min.", "r²SCAN relaxation, 2 runs (spin-polarised): 19 s (14 atoms, 192 k-points, 5 steps) and 2.0 min (56 atoms, 54 k-points, 4 steps) on 16 vCPUs (AMD EPYC).", "r²SCAN single point with band energies (14 atoms, 384 k-points, bands at 176 k-points, spin-polarised): 26 s on 16 vCPUs (AMD EPYC).", "Together these used 2.6 vCPU-hours."]}}